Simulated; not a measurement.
{"formula": "Cu3VSe4", "space_group": "P-43m", "property": "core-level shift in X-ray photoemission", "of": {"line": "Cu 2p", "reference": "copper, in space group 225"}, "method": {"name": "r²SCAN without spin–orbit coupling, with a core electron taken out of one atom in a supercell of 32 atoms, and the valence electrons relaxed (ΔSCF). Our own script subtracts the reference crystal's result", "program": "VASP 6.6.1, with our DFT code and pydefect 0.10.1 for a charged supercell's images", "known_error": "In our tests on 31 lines of mostly covalent crystals with a gap and no oxygen or halogen, it missed the measured shifts by 0.3 eV on average, usually too high, and by about 0.9 in diamond, AlN and ZnS, while in ionic oxides most shifts were about 1 eV too high."}, "notes": ["The hole leaves the supercell charged. The screening part includes a correction of +0.30 eV for its periodic images, with the electrons' permittivity of 7.7 that our DFT code gives in r²SCAN.", "Counted from the valence band's top, as the known error's measurements of such crystals are too, a shift tells as much of that top as of the atom's charge. Counted from the Fermi level, as most spectra are, the line would lie higher by up to that top's real distance from the conduction band. The top is r²SCAN's, whose error differs between kinds of state, so a small shift between two crystals with unlike tops may be the functional's.", "A positive shift is a higher binding energy than the reference's. The initial-state part is from the level's depth in the ground state, and the screening part is positive where the hole is screened less well than in the reference. Satellites, vibrations and surfaces are left out.", "The level's depth is from the crystal's own cell, and the screening part from two runs of the supercell with the same settings, with the hole and without. There the hole's atom is a species of its own, and the others may have softer PAW files.", "The reference was calculated at its measured structure.", "The remaining notes are on the crystal's structure and ground state.", "r²SCAN puts Cu's and Ag's filled d levels too high, so such a compound's gap is typically 0.6 to 1.1 eV too narrow, and can close."], "structure": {"cell": {"a": 5.582}, "sites": [["Cu", "3c", 0, 0.5, 0.5], ["V", "1b", 0.5, 0.5, 0.5], ["Se", "4e", 0.2573, 0.2573, 0.2573]], "relaxed_in": "r²SCAN", "starting_structure": "a calculated one from the Materials Project"}, "values": {"binding_energy_from_the_valence_band_top_eV": 932.67, "binding_energy_shift_eV": -0.03, "initial_state_part_eV": -0.59, "screening_part_eV": 0.56, "counted_from": "the valence band's top", "reference_counted_from": "the Fermi level"}, "ground_state": {"method": "r²SCAN", "program": "our DFT code", "energy_above_hull_meV_per_atom": 0, "magnetic_order": "none"}, "run_times": {"this_property": ["Our DFT code, r²SCAN DFPT permittivity and Born charges with their ground state (8 atoms, 256 k-points, further k-points of its own for the field's response): 13 s on 16 vCPUs (AMD EPYC).", "pydefect, image-charge correction: 2 s on 4 vCPUs (AMD EPYC).", "Its runs, timed or not, include those on its reference."]}}